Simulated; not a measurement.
{"formula": "TlLuS2", "space_group": "P6_3/mmc", "property": "electric field gradients and quadrupole couplings", "method": {"name": "r²SCAN+rVV10", "program": "dft", "known_error": "In our tests on 74 crystals, 83 quadrupole couplings of various elements lay typically 10% from the measured ones, and within 25% four times in five, though small ones can be far off."}, "notes": ["The gradients are for atoms at rest. Vzz is the tensor's principal value of largest size. A coupling is the size of eQVzz/h, for the isotope's tabulated quadrupole moment Q (Stone, IAEA, INDC(NDS)-0833, 2021).", "Spin–orbit coupling is left out, which can move the gradients at and beside Tl and Lu. In our tests it moved some heavy elements' by next to nothing, and Bi's in Bi₂Se₃ by over half.", "We haven't compared a gradient at Tl with measurement, so the known error doesn't cover it.", "The remaining notes are on the crystal's structure and ground state.", "The gap in r²SCAN+rVV10 is typically 20 to 30% too narrow, by our tests.", "With spin–orbit coupling a gap in r²SCAN+rVV10 is usually too narrow, so it needn't be nearer the real one than the gap without."], "values": {"sites": {"Tl": {"Vzz_1e21_V_per_m2": -9.15, "asymmetry": 0.0}, "Lu": {"Vzz_1e21_V_per_m2": 2.81, "asymmetry": 0.0, "isotope": "175Lu", "quadrupole_coupling_size_MHz": 237, "highest_NQR_line_MHz": 50.8}, "S": {"Vzz_1e21_V_per_m2": 1.11, "asymmetry": 0.0, "Vzz_axis": "along c", "isotope": "33S", "quadrupole_coupling_size_MHz": 1.87, "highest_NQR_line_MHz": 0.934}}}, "structure": {"cell": {"a": 3.889, "c": 14.977}, "sites": [["Tl", "2c", "1/3", "2/3", 0.25], ["Lu", "2a", 0, 0, 0], ["S", "4f", "1/3", "2/3", 0.5981]], "relaxed_in": "r²SCAN+rVV10", "starting_structure": "a calculated one from the Alexandria database"}, "ground_state": {"method": "r²SCAN+rVV10", "program": "dft", "energy_above_hull_meV_per_atom": 0, "magnetic_order": "none"}, "notes_on_the_results": {"notes": ["By Löwdin's projections, S's p orbital along the axis of Vzz holds 1.55 electrons, and the two across it 1.59 each on average. These counts move charge from anions to cations, so they compare only between sites with like neighbours, and to about 0.03 electron. In our tests an imbalance of under 0.2 electron followed the gradient poorly."]}, "run_times": {"this_property": ["r²SCAN+rVV10 single point with electric field gradients (8 atoms, 300 k-points): 17 s on 4 vCPUs (Intel Xeon).", "r²SCAN+rVV10 single point (8 atoms, 300 k-points): 20 s on 4 vCPUs (Intel Xeon).", "Together these used 2.5 vCPU-minutes."]}}